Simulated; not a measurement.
{"film": "porous organosilicate glass (SiCOH) with two methyl groups to three Si", "gas": "NH₃", "bond": "Si–CH₃", "reaction": "Si–CH₃ + NH₃ → Si–NH₂ + CH₄", "method": "Plane-wave PAW DFT in VASP 6.6.1, at Γ, in fixed periodic cells with one molecule and no spin. The learned potential PET-MAD, with D3(BJ), proposed paths from each bond's roomiest sides, chose the bonds that DFT repeats, and chose the optimiser's steps. r²SCAN+rVV10 converged every minimum and saddle on its own forces at 400 eV, and relaxed down both sides of each saddle. Vibrations, and the energies that an outcome or a doubt quotes, are also at those settings. The other energies are single points at those structures, at 600 eV and with harder PAW datasets for most non-metals, in r²SCAN+rVV10, r²SCAN, rev-vdW-DF2 and PBE0-D3(BJ), of which the last three may prefer other structures. The top and the products were also tried as a triplet and with opposed spins, in r²SCAN+rVV10.", "cells": "The film is modelled by 5 periodic cells, with no surface, which were chosen from 12 for a low energy and a wide gap. Each was built from chosen groups, with no dangling bond, by Wooten, Winer and Weaire's bond switching on our own rough springs, at a chosen 1.12 g/cm³ and around a pore about 1 nm wide, so its chemistry is assumed, and a deposited film has more defects. The learned potential PET-MAD-S 1.6 then relaxed each, with or without a brief anneal, and kept whichever of 50 or more local disturbances lowered it, and r²SCAN+rVV10 relaxed it to zero stress. This record uses 3 of them, with their atoms relaxed again in VASP.", "atoms_in_a_cell": {"Si": 27, "C": 18, "O": 45, "H": 54}, "check_against_measurements": "These reactions missed our check against the literature, which is thin, and covers only H₂O and H₂ at Si–O, Ge–O, Si–Si and Si–N. With zero-point energies, r²SCAN+rVV10's lowest energies of reaction were 0.5 to 1.6 eV under four measured enthalpies, in silica, a sodium silicate and amorphous silicon, with one sign right. That mean error of 1.1 eV, or 530% of their size, misses both our first mark of 35% and the looser 0.3 eV that replaced it. Looking afterwards, we found each measured value between our lowest and typical ones, so these quickly made cells' most strained bonds are probably weaker than those that such measurements see. Only two of three measured orders were right, as H₂ came out harder to free from silicon than from its nitride. Two barriers met their mark of 25% on average, which says little: H₂'s release from silicon was 36% too high, and SiO₂'s typical barrier for H₂O matched a value that a model only extrapolates from the growth of cracks.", "known_errors": "In 14 such reactions of small molecules, all four functionals put the top too low against CCSD(T), by 0.16 to 0.23 eV on average (12 to 18%). So their agreement doesn't bound the error, and a rate may be 10³ to 10⁴ times too high at 25 °C, though tunnelling would raise the true one. Their energies of reaction were 0.03 to 0.05 eV off (4 to 8%). At 26 bonds in films, none of them a sulphide or selenide, our second DFT code agreed in r²SCAN+rVV10 to about 0.01 eV (1 to 2%). So did a 2×2×2 mesh, but for In₂O₃ and silicon's Si–Si, where it was 0.05 to 0.08 eV higher (3 to 13%). The search can miss the molecule's lowest pose near a bond, which leaves a barrier too low. The rest is by the learned potential. In a cell twice as wide, tops moved by 0.05 eV on average (3%) and products by 0.08 eV (13%), mostly down. The choice of random bonds leaves a typical value unsure by about 0.2 eV (11% of a top, and 27% of an energy of reaction), and a lowest value depends on these cells' few most strained bonds. In eight cases of silicon's compounds with no metal, a search with twice the effort moved no lowest or median top or energy of reaction by over 0.07 eV (7% of their mean size).", "definitions": "The molecule H–Y splits across one of the film's bonds M–X, to give M–Y and X–H. Here M is Si, X is C, and Y is the molecule's N. Energies over the free gas include the strain of making room in a cell of fixed volume, which a surface would spare, and which can outweigh the bonds' own energies in a dense film or for a large molecule. The molecule reacts alone, inside the film. A second molecule, a surface, a charge or a radical can lower the barrier greatly. Other reactions, as where H goes to an atom that isn't bonded to M, weren't searched, and may be easier or end lower. These products too may lie lower once they have moved further apart. The top is the path's highest saddle, and the barrier counts from the lowest minimum found before it, which is usually the intact molecule near the bond or bound to M. Its way through the film to that minimum isn't included, and may be the slower step. The potential also proposed other forms of the molecule and of the products near the path's two ends, and the ways between those and the path weren't followed. The energy of reaction is that of the products' lowest form found, with the molecule that leaves taken to the gas. Where the film relaxed lower once the gas was taken away, energies count from that. Rates are for one bond, by harmonic transition-state theory, with no tunnelling or back reaction. Only the molecule, M, X and X's own H vibrate, none more softly than 60 cm⁻¹. A prefactor goes with the barrier as given, and so holds the zero-point term. The rate at 1 bar is the rate once there times the chance that a molecule is there, in equilibrium with an ideal gas, and free energies have each gas at 1 bar. The film needn't last at these temperatures.", "search": "The cells have 54 such bonds. The potential searched 24 at random, and 24 more whose tops or products were their cell's lowest in a quicker look at the rest. At the random ones it found a saddle at 24. Those counts aren't DFT's.", "summary_eV": {"the lowest top over the free gas": {"r²SCAN+rVV10": 1.93, "r²SCAN": 2.12, "rev-vdW-DF2": 1.89, "PBE0-D3(BJ)": 1.99}, "the barrier at the bond with the lowest top": {"r²SCAN+rVV10": 2.32, "r²SCAN": 2.36, "rev-vdW-DF2": 2.25, "PBE0-D3(BJ)": 2.37}, "the lowest energy of reaction": {"r²SCAN+rVV10": -0.78, "r²SCAN": -0.81, "rev-vdW-DF2": -0.72, "PBE0-D3(BJ)": -0.71}, "a typical top over the free gas": {"r²SCAN+rVV10": 2.15, "r²SCAN": 2.32, "rev-vdW-DF2": 2.12, "PBE0-D3(BJ)": 2.23, "note": "It's over 3 bonds."}, "a typical barrier": {"r²SCAN+rVV10": 2.48, "r²SCAN": 2.51, "rev-vdW-DF2": 2.43, "PBE0-D3(BJ)": 2.56, "note": "It's over 3 bonds."}, "a typical energy of reaction": {"r²SCAN+rVV10": -0.68, "r²SCAN": -0.7, "rev-vdW-DF2": -0.61, "PBE0-D3(BJ)": -0.61, "note": "It's over 3 bonds."}}, "methods_agree_on": {"the sign of the lowest energy of reaction": true, "the sign of a typical energy of reaction": true, "the order of the bonds' tops": true, "the order of their energies of reaction": true}, "bonds": [{"cell": 2, "atoms_M_and_X": [11, 35], "chosen_for": "being typical", "outcome": "The path has one saddle. The barrier counts from another minimum of the molecule's, which lies 0.04 eV under the path's start.", "over_the_free_gas_and_the_bare_film_eV": {"before the top": {"r²SCAN+rVV10": -0.28, "r²SCAN": -0.14, "rev-vdW-DF2": -0.25, "PBE0-D3(BJ)": -0.28}, "top": {"r²SCAN+rVV10": 2.23, "r²SCAN": 2.39, "rev-vdW-DF2": 2.21, "PBE0-D3(BJ)": 2.31}, "products": {"r²SCAN+rVV10": -0.68, "r²SCAN": -0.7, "rev-vdW-DF2": -0.6, "PBE0-D3(BJ)": -0.61}}, "barrier_eV": {"r²SCAN+rVV10": 2.51, "r²SCAN": 2.53, "rev-vdW-DF2": 2.47, "PBE0-D3(BJ)": 2.58}, "r²SCAN+rVV10": {"zero-point_energies_to_add_eV": {"before the top": 0.04, "top": -0.05, "products": 0.0}, "top's_imaginary_wavenumber_with_the_rest_of_the_film_held_per_cm": 1199, "bare_film": {"M's_neighbours_Å": "O 1.62, O 1.62, O 1.63, C 1.84", "X's_neighbours_Å": "H 1.09, H 1.10, H 1.10, Si 1.84", "angles_at_X_from_M_degrees": [111, 111, 112], "distances_Å": {"M–X": 1.84}, "Bader_charges": {"M": 3.17, "X": -0.77}, "gap_at_Γ_eV": {"r²SCAN+rVV10": 6.22, "PBE0-D3(BJ)": 7.7}}, "before the top": {"distances_Å": {"M–X": 1.84, "M–Y": 4.79, "Y–H": 1.02, "X–H": 3.98}, "Bader_charges": {"M": 3.16, "X": -0.76, "Y": -1.18, "H": 0.42}, "Y's_neighbours_Å": "H 1.02, H 1.02, H 1.02", "gap_at_Γ_eV": {"r²SCAN+rVV10": 5.25, "PBE0-D3(BJ)": 6.81}}, "top": {"distances_Å": {"M–X": 2.37, "M–Y": 1.86, "Y–H": 1.18, "X–H": 1.52}, "Bader_charges": {"M": 3.18, "X": -0.44, "Y": -1.49, "H": 0.47}, "gap_at_Γ_eV": {"r²SCAN+rVV10": 4.24, "PBE0-D3(BJ)": 5.54}}, "products": {"distances_Å": {"M–Y": 1.7}, "Bader_charges": {"M": 3.24, "Y": -1.61}, "Y's_neighbours_Å": "H 1.01, H 1.01, Si 1.70", "gap_at_Γ_eV": {"r²SCAN+rVV10": 5.47, "PBE0-D3(BJ)": 6.98}}, "atoms_about_M_at_the_top_Å": "Si(M) 0.00 0.00 0.00; O -0.34 1.46 0.63; O 1.33 -0.76 0.58; O -1.13 -0.97 0.74; N(Y) -0.72 -0.23 -1.70; H(H) 0.35 0.20 -1.95; C(X) 1.58 0.94 -1.49; H -1.40 0.51 -1.91; H -1.11 -1.13 -1.98; H 2.04 1.46 -0.64; H 2.33 0.24 -1.87; H 1.43 1.73 -2.26; H -1.24 -3.02 -0.90; H 4.22 1.81 -1.34", "rates": {"25 °C": {"log10_prefactor_per_s": 12.7, "log10_rate_once_there_per_s": -29.7, "log10_rate_at_1_bar_per_s": -31.6, "its_range_over_the_methods": [-34.3, -31.3], "free_energy_of_reaction_eV": -0.66}, "400 °C": {"log10_prefactor_per_s": 11.6, "log10_rate_once_there_per_s": -7.2, "log10_rate_at_1_bar_per_s": -11.0, "its_range_over_the_methods": [-12.2, -10.9], "free_energy_of_reaction_eV": -0.62}, "900 °C": {"log10_prefactor_per_s": 11.2, "log10_rate_once_there_per_s": 0.5, "log10_rate_at_1_bar_per_s": -3.8, "its_range_over_the_methods": [-4.5, -3.7], "free_energy_of_reaction_eV": -0.56}}}}, {"cell": 2, "atoms_M_and_X": [17, 45], "chosen_for": "being typical", "outcome": "The path has one saddle.", "over_the_free_gas_and_the_bare_film_eV": {"before the top": {"r²SCAN+rVV10": -0.39, "r²SCAN": -0.24, "rev-vdW-DF2": -0.36, "PBE0-D3(BJ)": -0.38}, "top": {"r²SCAN+rVV10": 2.21, "r²SCAN": 2.38, "rev-vdW-DF2": 2.17, "PBE0-D3(BJ)": 2.28}, "products": {"r²SCAN+rVV10": -0.67, "r²SCAN": -0.69, "rev-vdW-DF2": -0.6, "PBE0-D3(BJ)": -0.59}}, "barrier_eV": {"r²SCAN+rVV10": 2.6, "r²SCAN": 2.62, "rev-vdW-DF2": 2.53, "PBE0-D3(BJ)": 2.66}, "r²SCAN+rVV10": {"zero-point_energies_to_add_eV": {"before the top": 0.04, "top": -0.05, "products": -0.01}, "top's_imaginary_wavenumber_with_the_rest_of_the_film_held_per_cm": 1135, "bare_film": {"M's_neighbours_Å": "O 1.62, O 1.63, O 1.63, C 1.84", "X's_neighbours_Å": "H 1.09, H 1.09, H 1.09, Si 1.84", "angles_at_X_from_M_degrees": [109, 111, 112], "distances_Å": {"M–X": 1.84}, "Bader_charges": {"M": 3.15, "X": -0.76}, "gap_at_Γ_eV": {"r²SCAN+rVV10": 6.22, "PBE0-D3(BJ)": 7.7}}, "before the top": {"distances_Å": {"M–X": 1.83, "M–Y": 4.38, "Y–H": 1.02, "X–H": 4.15}, "Bader_charges": {"M": 3.15, "X": -0.79, "Y": -1.2, "H": 0.38}, "Y's_neighbours_Å": "H 1.02, H 1.02, H 1.02", "gap_at_Γ_eV": {"r²SCAN+rVV10": 5.28, "PBE0-D3(BJ)": 6.83}}, "top": {"distances_Å": {"M–X": 2.41, "M–Y": 1.85, "Y–H": 1.16, "X–H": 1.56}, "Bader_charges": {"M": 3.18, "X": -0.51, "Y": -1.48, "H": 0.48}, "gap_at_Γ_eV": {"r²SCAN+rVV10": 4.2, "PBE0-D3(BJ)": 5.52}}, "products": {"distances_Å": {"M–Y": 1.7}, "Bader_charges": {"M": 3.23, "Y": -1.62}, "Y's_neighbours_Å": "H 1.01, H 1.01, Si 1.70", "gap_at_Γ_eV": {"r²SCAN+rVV10": 5.45, "PBE0-D3(BJ)": 6.96}}, "atoms_about_M_at_the_top_Å": "Si(M) 0.00 0.00 0.00; O 0.88 0.82 1.09; O 0.71 -1.24 -0.77; O -1.05 -0.88 0.97; N(Y) -1.38 1.02 -0.69; H(H) -0.47 1.54 -1.20; C(X) 0.96 1.32 -1.77; H -1.93 0.55 -1.41; H -2.02 1.42 0.00; H 1.99 1.20 -1.39; H 0.88 0.72 -2.68; H 0.88 2.38 -2.08; H 0.60 3.79 0.40; H 2.06 3.39 -0.51", "rates": {"25 °C": {"log10_prefactor_per_s": 12.8, "log10_rate_once_there_per_s": -31.2, "log10_rate_at_1_bar_per_s": -31.5, "its_range_over_the_methods": [-34.0, -30.6], "free_energy_of_reaction_eV": -0.66}, "400 °C": {"log10_prefactor_per_s": 11.7, "log10_rate_once_there_per_s": -7.8, "log10_rate_at_1_bar_per_s": -10.7, "its_range_over_the_methods": [-12.0, -10.4], "free_energy_of_reaction_eV": -0.64}, "900 °C": {"log10_prefactor_per_s": 11.3, "log10_rate_once_there_per_s": 0.2, "log10_rate_at_1_bar_per_s": -3.5, "its_range_over_the_methods": [-4.3, -3.4], "free_energy_of_reaction_eV": -0.6}}}}, {"cell": 2, "atoms_M_and_X": [18, 29], "chosen_for": "a low top and low products", "outcome": "The path has one saddle. The barrier counts from another minimum of the molecule's, which lies 0.02 eV under the path's start.", "over_the_free_gas_and_the_bare_film_eV": {"before the top": {"r²SCAN+rVV10": -0.39, "r²SCAN": -0.23, "rev-vdW-DF2": -0.36, "PBE0-D3(BJ)": -0.38}, "top": {"r²SCAN+rVV10": 1.93, "r²SCAN": 2.12, "rev-vdW-DF2": 1.89, "PBE0-D3(BJ)": 1.99}, "products": {"r²SCAN+rVV10": -0.78, "r²SCAN": -0.81, "rev-vdW-DF2": -0.72, "PBE0-D3(BJ)": -0.71}}, "barrier_eV": {"r²SCAN+rVV10": 2.32, "r²SCAN": 2.36, "rev-vdW-DF2": 2.25, "PBE0-D3(BJ)": 2.37}, "r²SCAN+rVV10": {"zero-point_energies_to_add_eV": {"before the top": 0.04, "top": -0.04, "products": 0.0}, "top's_imaginary_wavenumber_with_the_rest_of_the_film_held_per_cm": 796, "bare_film": {"M's_neighbours_Å": "O 1.62, O 1.63, O 1.63, C 1.84", "X's_neighbours_Å": "H 1.09, H 1.09, H 1.10, Si 1.84", "angles_at_X_from_M_degrees": [111, 111, 111], "distances_Å": {"M–X": 1.84}, "Bader_charges": {"M": 3.15, "X": -0.77}, "gap_at_Γ_eV": {"r²SCAN+rVV10": 6.22, "PBE0-D3(BJ)": 7.7}}, "before the top": {"distances_Å": {"M–X": 1.84, "M–Y": 4.05, "Y–H": 1.02, "X–H": 3.29}, "Bader_charges": {"M": 3.15, "X": -0.78, "Y": -1.2, "H": 0.4}, "Y's_neighbours_Å": "H 1.02, H 1.02, H 1.02", "gap_at_Γ_eV": {"r²SCAN+rVV10": 5.21, "PBE0-D3(BJ)": 6.77}}, "top": {"distances_Å": {"M–X": 2.59, "M–Y": 1.85, "Y–H": 1.12, "X–H": 1.62}, "Bader_charges": {"M": 3.17, "X": -0.43, "Y": -1.53, "H": 0.5}, "gap_at_Γ_eV": {"r²SCAN+rVV10": 3.54, "PBE0-D3(BJ)": 4.81}}, "products": {"distances_Å": {"M–Y": 1.7}, "Bader_charges": {"M": 3.22, "Y": -1.64}, "Y's_neighbours_Å": "H 1.01, H 1.01, Si 1.70", "gap_at_Γ_eV": {"r²SCAN+rVV10": 5.21, "PBE0-D3(BJ)": 6.7}}, "atoms_about_M_at_the_top_Å": "Si(M) 0.00 0.00 0.00; O 0.97 -0.23 -1.28; O 0.70 -0.14 1.46; O -0.92 -1.38 -0.14; N(Y) -1.43 1.15 0.16; H(H) -0.66 1.96 0.17; H -1.96 0.99 1.02; H -2.08 1.22 -0.63; C(X) 0.84 2.43 -0.25; H 1.90 2.19 -0.20; H 0.64 2.78 -1.27; O -0.45 1.68 2.88; H 0.72 3.32 0.41; H 0.19 1.68 -3.07; H 2.37 2.64 1.86", "rates": {"25 °C": {"log10_prefactor_per_s": 12.4, "log10_rate_once_there_per_s": -26.8, "log10_rate_at_1_bar_per_s": -27.1, "its_range_over_the_methods": [-30.0, -26.1], "free_energy_of_reaction_eV": -0.75}, "400 °C": {"log10_prefactor_per_s": 11.3, "log10_rate_once_there_per_s": -6.0, "log10_rate_at_1_bar_per_s": -8.9, "its_range_over_the_methods": [-10.4, -8.6], "free_energy_of_reaction_eV": -0.71}, "900 °C": {"log10_prefactor_per_s": 11.0, "log10_rate_once_there_per_s": 1.0, "log10_rate_at_1_bar_per_s": -2.6, "its_range_over_the_methods": [-3.5, -2.4], "free_energy_of_reaction_eV": -0.64}}}}, {"cell": 3, "atoms_M_and_X": [3, 43], "chosen_for": "being typical", "outcome": "The path has one saddle.", "over_the_free_gas_and_the_bare_film_eV": {"before the top": {"r²SCAN+rVV10": -0.33, "r²SCAN": -0.21, "rev-vdW-DF2": -0.31, "PBE0-D3(BJ)": -0.34}, "top": {"r²SCAN+rVV10": 2.01, "r²SCAN": 2.18, "rev-vdW-DF2": 1.97, "PBE0-D3(BJ)": 2.09}, "products": {"r²SCAN+rVV10": -0.68, "r²SCAN": -0.7, "rev-vdW-DF2": -0.61, "PBE0-D3(BJ)": -0.62}}, "barrier_eV": {"r²SCAN+rVV10": 2.34, "r²SCAN": 2.39, "rev-vdW-DF2": 2.28, "PBE0-D3(BJ)": 2.44}, "r²SCAN+rVV10": {"zero-point_energies_to_add_eV": {"before the top": 0.05, "top": -0.06, "products": 0.0}, "top's_imaginary_wavenumber_with_the_rest_of_the_film_held_per_cm": 1308, "bare_film": {"M's_neighbours_Å": "O 1.62, O 1.63, O 1.63, C 1.83", "X's_neighbours_Å": "H 1.09, H 1.09, H 1.09, Si 1.83", "angles_at_X_from_M_degrees": [110, 110, 112], "distances_Å": {"M–X": 1.83}, "Bader_charges": {"M": 3.16, "X": -0.74}, "gap_at_Γ_eV": {"r²SCAN+rVV10": 6.33, "PBE0-D3(BJ)": 7.82}}, "before the top": {"distances_Å": {"M–X": 1.83, "M–Y": 4.31, "Y–H": 1.02, "X–H": 4.41}, "Bader_charges": {"M": 3.16, "X": -0.79, "Y": -1.2, "H": 0.42}, "Y's_neighbours_Å": "H 1.02, H 1.02, H 1.02", "gap_at_Γ_eV": {"r²SCAN+rVV10": 5.04, "PBE0-D3(BJ)": 6.64}}, "top": {"distances_Å": {"M–X": 2.25, "M–Y": 1.84, "Y–H": 1.23, "X–H": 1.47}, "Bader_charges": {"M": 3.19, "X": -0.56, "Y": -1.5, "H": 0.45}, "gap_at_Γ_eV": {"r²SCAN+rVV10": 4.79, "PBE0-D3(BJ)": 6.12}}, "products": {"distances_Å": {"M–Y": 1.69}, "Bader_charges": {"M": 3.24, "Y": -1.65}, "Y's_neighbours_Å": "H 1.01, H 1.01, Si 1.69", "gap_at_Γ_eV": {"r²SCAN+rVV10": 5.46, "PBE0-D3(BJ)": 7.04}}, "atoms_about_M_at_the_top_Å": "Si(M) 0.00 0.00 0.00; O -0.88 0.66 1.21; O 1.58 -0.42 0.13; O 0.30 1.40 -0.90; N(Y) -1.09 -0.78 -1.27; H(H) -0.99 -1.58 -0.34; C(X) -0.44 -1.98 0.96; H -1.95 -0.26 -1.44; H 0.12 -1.63 1.83; H -0.65 -1.02 -2.16; H 0.05 -2.90 0.63; H -1.45 -2.23 1.34; H -3.58 -2.71 -0.44", "rates": {"25 °C": {"log10_prefactor_per_s": 13.3, "log10_rate_once_there_per_s": -26.4, "log10_rate_at_1_bar_per_s": -27.4, "its_range_over_the_methods": [-30.1, -26.7], "free_energy_of_reaction_eV": -0.65}, "400 °C": {"log10_prefactor_per_s": 12.0, "log10_rate_once_there_per_s": -5.5, "log10_rate_at_1_bar_per_s": -8.9, "its_range_over_the_methods": [-10.1, -8.6], "free_energy_of_reaction_eV": -0.62}, "900 °C": {"log10_prefactor_per_s": 11.7, "log10_rate_once_there_per_s": 1.6, "log10_rate_at_1_bar_per_s": -2.4, "its_range_over_the_methods": [-3.1, -2.2], "free_energy_of_reaction_eV": -0.56}}}}, {"cell": 3, "atoms_M_and_X": [22, 31], "chosen_for": "a low top", "outcome": "The path has one saddle. The barrier counts from another minimum of the molecule's, which lies 0.15 eV under the path's start.", "over_the_free_gas_and_the_bare_film_eV": {"before the top": {"r²SCAN+rVV10": -0.29, "r²SCAN": -0.17, "rev-vdW-DF2": -0.24, "PBE0-D3(BJ)": -0.3}, "top": {"r²SCAN+rVV10": 1.94, "r²SCAN": 2.11, "rev-vdW-DF2": 1.91, "PBE0-D3(BJ)": 2.02}, "products": {"r²SCAN+rVV10": -0.71, "r²SCAN": -0.73, "rev-vdW-DF2": -0.64, "PBE0-D3(BJ)": -0.64}}, "barrier_eV": {"r²SCAN+rVV10": 2.23, "r²SCAN": 2.28, "rev-vdW-DF2": 2.16, "PBE0-D3(BJ)": 2.32}, "r²SCAN+rVV10": {"zero-point_energies_to_add_eV": {"before the top": 0.04, "top": -0.04, "products": 0.0}, "top's_imaginary_wavenumber_with_the_rest_of_the_film_held_per_cm": 1212, "bare_film": {"M's_neighbours_Å": "O 1.62, O 1.63, O 1.63, C 1.84", "X's_neighbours_Å": "H 1.09, H 1.10, H 1.10, Si 1.84", "angles_at_X_from_M_degrees": [109, 112, 112], "distances_Å": {"M–X": 1.84}, "Bader_charges": {"M": 3.15, "X": -0.77}, "gap_at_Γ_eV": {"r²SCAN+rVV10": 6.33, "PBE0-D3(BJ)": 7.82}}, "before the top": {"distances_Å": {"M–X": 1.84, "M–Y": 4.03, "Y–H": 1.02, "X–H": 4.62}, "Bader_charges": {"M": 3.15, "X": -0.77, "Y": -1.2, "H": 0.41}, "Y's_neighbours_Å": "H 1.02, H 1.02, H 1.02", "gap_at_Γ_eV": {"r²SCAN+rVV10": 5.03, "PBE0-D3(BJ)": 6.61}}, "top": {"distances_Å": {"M–X": 2.35, "M–Y": 1.83, "Y–H": 1.19, "X–H": 1.53}, "Bader_charges": {"M": 3.18, "X": -0.48, "Y": -1.52, "H": 0.47}, "gap_at_Γ_eV": {"r²SCAN+rVV10": 4.17, "PBE0-D3(BJ)": 5.53}}, "products": {"distances_Å": {"M–Y": 1.69}, "Bader_charges": {"M": 3.23, "Y": -1.64}, "Y's_neighbours_Å": "H 1.01, H 1.01, Si 1.69", "gap_at_Γ_eV": {"r²SCAN+rVV10": 5.18, "PBE0-D3(BJ)": 6.73}}, "atoms_about_M_at_the_top_Å": "Si(M) 0.00 0.00 0.00; O -1.29 0.66 0.74; O -0.08 -0.67 -1.48; O 0.06 -1.42 0.90; N(Y) 1.60 0.67 0.60; H(H) 1.11 1.59 0.03; C(X) 0.14 2.11 -1.03; H 2.42 0.38 0.05; H 1.79 0.58 1.60; H -0.81 1.91 -1.54; H -0.05 3.02 -0.44; H 0.87 2.36 -1.80; H 0.08 1.50 -3.82", "rates": {"25 °C": {"log10_prefactor_per_s": 12.6, "log10_rate_once_there_per_s": -25.2, "log10_rate_at_1_bar_per_s": -26.9, "its_range_over_the_methods": [-29.8, -26.5], "free_energy_of_reaction_eV": -0.68}, "400 °C": {"log10_prefactor_per_s": 11.4, "log10_rate_once_there_per_s": -5.3, "log10_rate_at_1_bar_per_s": -9.0, "its_range_over_the_methods": [-10.3, -8.9], "free_energy_of_reaction_eV": -0.64}, "900 °C": {"log10_prefactor_per_s": 11.0, "log10_rate_once_there_per_s": 1.4, "log10_rate_at_1_bar_per_s": -2.7, "its_range_over_the_methods": [-3.5, -2.6], "free_energy_of_reaction_eV": -0.59}}}}], "run_times": ["r²SCAN+rVV10 relaxation of the film alone, in VASP, 3 runs (144 atoms): 348 to 541 s each on 16 vCPUs (AMD EPYC).", "a search for the reaction's paths with the learned potential PET-MAD and D3(BJ), 3 runs (148 atoms): 5,165 to 7,456 s each on 8 vCPUs (AMD EPYC, Intel Xeon).", "r²SCAN+rVV10 search for the saddle and its two sides, in VASP, with the learned potential PET-MAD choosing the steps, 5 runs (148 atoms): 2,521 to 4,067 s each on 16 vCPUs (AMD EPYC).", "r²SCAN+rVV10 relaxation of the products, in VASP, with the learned potential PET-MAD choosing the steps, 10 runs (143 atoms): 247 to 552 s each on 16 vCPUs (AMD EPYC).", "single points in r²SCAN+rVV10, then rev-vdW-DF2, then r²SCAN, then PBE0-D3(BJ), in VASP, 19 runs (4 to 148 atoms): 165 to 2,566 s each on 16 vCPUs (AMD EPYC, Intel Xeon).", "r²SCAN+rVV10 vibrations of the reacting atoms, by finite differences, in VASP, 20 runs (143 to 148 atoms): 1,114 to 5,015 s each on 16 vCPUs (AMD EPYC, Intel Xeon).", "r²SCAN+rVV10 single points with no spin, opposed spins and as a triplet, in VASP, 10 runs (143 to 148 atoms): 549 to 5,243 s each on 16 vCPUs (AMD EPYC, Intel Xeon).", "r²SCAN+rVV10 relaxation of the film once the gas is taken out, in VASP, with the learned potential PET-MAD choosing the steps, 5 runs (144 atoms): 402 to 591 s each on 16 vCPUs (AMD EPYC).", "r²SCAN+rVV10 relaxation and vibrations of the free gas, in VASP, 2 runs (4 to 5 atoms): 632 to 650 s each on 16 vCPUs (Intel Xeon)."]}